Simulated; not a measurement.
{"film": "amorphous Ga–Zn oxide (Ga:Zn = 5:1)", "defect": "none", "method": "Plane-wave PAW DFT in VASP 6.6.1, with the potentials In_d, Ga_d_GW, Zn, O and H, at 450 eV, in a periodic amorphous cell of about 72 metal atoms, made self-consistent at the one k-point (¼, ¼, ¼). Each run begins with a rough one in PBEsol, which in a charged cell gives a BRMIX warning, as it starts from neutral atoms. Every run is a single point at a structure that r²SCAN relaxed in our DFT code, in a cell that a learned potential had quenched. r²SCAN and LAK are meta-GGAs, and HSE06 is a screened hybrid. A shift is a core electron's binding energy, as XPS sees it, less its element's mean in the perfect cell. An initial-state shift has no hole, and is that of the depth of r²SCAN's 1s level, for the metals too. A shift with the hole comes from the cost in total energy of taking an electron from one atom's O 1s, In 3d, Ga 2p or Zn 2p shell and out of the cell, while the valence electrons relax, without spin, and the atoms and the other core electrons are held. That cost less the 1s level's depth is set against its mean over eight O, or two atoms of that metal, drawn at random from the perfect cell, and the difference is added to the initial-state shift. So a cell's drawn atoms of one element have the same mean shift in every method, and the methods' agreement on the metals is partly by construction. The crystals were relaxed in r²SCAN in VASP, and then run likewise. In, Ga and Zn count as bonded to O within 2.65, 2.35 and 2.5 Å, and to H within 2.45, 2.2 and 2.25, and H to O within 1.3.", "film's_making": "The film is modelled by 8 cubic, periodic and stoichiometric cells of 174 atoms, with no surface and no hydrogen of their own. A learned potential cooled each from a melt, at 10 K/ps from 1,900 to 700 K, at no pressure. r²SCAN relaxed the cells to zero pressure, though a cube keeps a shear stress of about 1 GPa, and aged them: it put a vacancy (neutral, and +2) or a proton at each O, or a hydride beside each metal atom, relaxed, undid that and relaxed again, and kept any form that was over 0.04 eV lower with no O–O or metal–metal bond. A wider search can still find lower ones. A sputtered or ALD film isn't made so, and its structure may differ.", "known_errors": "An initial-state shift can have the wrong sign beside a defect: in our first 450 or so defects, r²SCAN's hole added 0.4 to 1.0 eV at a hydroxyl, and took 0.3 to 1.0 eV from a metal with trapped electrons, 0.2 ± 0.1 from a hydride's metal and 0.1 ± 0.2 from an O beside a vacancy. Beside a charged defect that was alone, with no free carriers, the shifts would be roughly 0.2 eV higher for each positive charge and lower for each negative one, which can be 100% of them, and that isn't added. The few drawn atoms leave the zero of the shifts with a hole unsure by about 0.04 eV, or 8% of a shift of 0.5 eV. In five defects' cells, a cutoff of 600 eV or four k-points moved r²SCAN's shifts by at most 0.01 eV, or 2% of their mean size. Between gases, such shifts were within about 5% of those of PySCF with all electrons, though each metal had only two or three gases. No larger cell was tried, and no second code has repeated a film.", "lab_check": "Against hydroxyls' measured O 1s shifts in eight crystalline hydroxides and oxyhydroxides, r²SCAN's were 14% (0.16 eV) off on average, mostly too small, which passes our bar of 25%. LAK's and HSE06's were 12% off. In amorphous InGaZnO₄, ZnGa₂O₄ and ZnAl₂O₄, seven separations of O 1s from a metal's line, less the same in that metal's own oxide, were 92% (0.23 eV) off in r²SCAN, which misses that bar, though the sources themselves scatter by 0.1 to 0.3 eV. The shifts of metal–metal bonds in GaSe and InSe had the right sign and were 33% too small, but are too few for a test. No shift at a vacancy or a hydride was checked.", "series": "XPS shifts: perfect cells of amorphous Ga–Zn oxide (Ga:Zn = 5:1)", "cell": {"name": "cell 1", "atoms": "Ga60 Zn12 O102", "side_Å": 12.77, "film's_density_g/cm³": 5.2}, "atoms": [{"line": "Ga 2p of atom 14", "neighbours": "O at 1.82, 1.84, 1.85 and 1.85 Å; nearest metal Ga at 3.07 Å", "initial-state_shift_in_r²SCAN_eV": 0.21, "shift_with_the_hole_eV": {"r²SCAN": 0.21, "LAK": 0.21, "HSE06": 0.23}}, {"line": "Ga 2p of atom 57", "neighbours": "O at 1.79, 1.87, 1.87, 2.03 and 2.22 Å; nearest metal Ga at 3.11 Å", "initial-state_shift_in_r²SCAN_eV": -0.4, "shift_with_the_hole_eV": {"r²SCAN": -0.41, "LAK": -0.41, "HSE06": -0.42}}, {"line": "Zn 2p of atom 66", "neighbours": "O at 1.90, 1.94, 1.97 and 1.98 Å; nearest metal Zn at 2.81 Å", "initial-state_shift_in_r²SCAN_eV": -0.48, "shift_with_the_hole_eV": {"r²SCAN": -0.54, "LAK": -0.57, "HSE06": -0.56}}, {"line": "Zn 2p of atom 67", "neighbours": "O at 1.91, 1.94, 1.98 and 2.04 Å; nearest metal Ga at 3.11 Å", "initial-state_shift_in_r²SCAN_eV": -0.31, "shift_with_the_hole_eV": {"r²SCAN": -0.26, "LAK": -0.23, "HSE06": -0.24}}, {"line": "O 1s of atom 93", "neighbours_(and_how_many_O_each_metal_has)": "Ga at 1.77 Å (4 O), Ga at 1.79 Å (5 O)", "initial-state_shift_in_r²SCAN_eV": -1.07, "shift_with_the_hole_eV": {"r²SCAN": -0.99, "LAK": -0.99, "HSE06": -1.02}}, {"line": "O 1s of atom 105", "neighbours_(and_how_many_O_each_metal_has)": "Ga at 1.82 Å (4 O), Ga at 1.85 Å (4 O), Ga at 1.95 Å (5 O)", "initial-state_shift_in_r²SCAN_eV": 0.57, "shift_with_the_hole_eV": {"r²SCAN": 0.68, "LAK": 0.69, "HSE06": 0.7}}, {"line": "O 1s of atom 107", "neighbours_(and_how_many_O_each_metal_has)": "Ga at 1.88 Å (5 O), Ga at 1.88 Å (4 O), Ga at 1.97 Å (5 O)", "initial-state_shift_in_r²SCAN_eV": 0.33, "shift_with_the_hole_eV": {"r²SCAN": 0.29, "LAK": 0.32, "HSE06": 0.3}}, {"line": "O 1s of atom 124", "neighbours_(and_how_many_O_each_metal_has)": "Ga at 1.83 Å (4 O), Ga at 1.93 Å (4 O), Ga at 2.13 Å (5 O), Zn at 2.24 Å (4 O)", "initial-state_shift_in_r²SCAN_eV": 0.48, "shift_with_the_hole_eV": {"r²SCAN": 0.34, "LAK": 0.32, "HSE06": 0.35}}, {"line": "O 1s of atom 129", "neighbours_(and_how_many_O_each_metal_has)": "Ga at 1.84 Å (4 O), Ga at 1.85 Å (4 O), Ga at 2.15 Å (5 O)", "initial-state_shift_in_r²SCAN_eV": -0.23, "shift_with_the_hole_eV": {"r²SCAN": -0.25, "LAK": -0.24, "HSE06": -0.26}}, {"line": "O 1s of atom 134", "neighbours_(and_how_many_O_each_metal_has)": "Ga at 1.90 Å (4 O), Ga at 1.95 Å (5 O), Ga at 2.01 Å (5 O), Zn at 2.03 Å (5 O)", "initial-state_shift_in_r²SCAN_eV": 0.43, "shift_with_the_hole_eV": {"r²SCAN": 0.36, "LAK": 0.34, "HSE06": 0.36}}, {"line": "O 1s of atom 143", "neighbours_(and_how_many_O_each_metal_has)": "Ga at 1.86 Å (4 O), Ga at 1.87 Å (5 O), Ga at 1.87 Å (5 O)", "initial-state_shift_in_r²SCAN_eV": 0.48, "shift_with_the_hole_eV": {"r²SCAN": 0.61, "LAK": 0.61, "HSE06": 0.63}}, {"line": "O 1s of atom 154", "neighbours_(and_how_many_O_each_metal_has)": "Ga at 1.85 Å (4 O), Ga at 1.88 Å (5 O), Zn at 2.02 Å (4 O)", "initial-state_shift_in_r²SCAN_eV": -0.08, "shift_with_the_hole_eV": {"r²SCAN": -0.14, "LAK": -0.15, "HSE06": -0.16}}], "initial-state_shifts_of_all_its_atoms_in_r²SCAN_eV": {"Ga": {"atoms": 60, "standard_deviation": 0.22, "least": -0.44, "most": 0.55, "mean_by_neighbours,_where_three_or_more_have_them": {"the 29 with 4 O": 0.05, "the 31 with 5 O": -0.05}}, "Zn": {"atoms": 12, "standard_deviation": 0.27, "least": -0.48, "most": 0.56, "mean_by_neighbours,_where_three_or_more_have_them": {"the 7 with 4 O": -0.06, "the 5 with 5 O": 0.08}}, "O": {"atoms": 102, "standard_deviation": 0.39, "least": -1.07, "most": 0.94, "mean_by_neighbours,_where_three_or_more_have_them": {"the 22 with Ga2Zn": -0.14, "the 5 with Ga2Zn2": 0.14, "the 55 with Ga3": 0.04, "the 9 with Ga3Zn": 0.41, "the 4 with Ga4": 0.15, "the 3 with GaZn2": -0.63}}}, "mean_binding_energy_of_O_1s_less_a_metal_line's,_less_the_same_in_its_crystalline_oxide_eV": {"Ga 2p, against β-Ga₂O₃": {"r²SCAN": -0.13, "LAK": -0.11, "HSE06": -0.13}, "Zn 2p, against ZnO": {"r²SCAN": -0.04, "LAK": 0.02, "HSE06": 0.02}}, "mean_seconds_for_one_hole_on_16_vCPUs,_with_the_last_two_starting_from_r²SCAN's_orbitals": {"the start in PBEsol": 303, "r²SCAN": 350, "LAK": 372, "HSE06": 3350}, "run_times": ["r²SCAN ground state, with core levels and field gradients, in VASP (174 atoms): 551 s on 16 vCPUs (Intel Xeon).", "single points with a core hole in r²SCAN, then LAK, then HSE06, in VASP, 12 runs (174 atoms): 3,120 to 5,536 s each on 16 vCPUs (AMD EPYC, Intel Xeon).", "LAK ground state, with core levels and field gradients, in VASP (174 atoms): 617 s on 16 vCPUs (Intel Xeon).", "HSE06 ground state, with core levels and field gradients, in VASP (174 atoms): 3,455 s on 16 vCPUs (AMD EPYC)."]}